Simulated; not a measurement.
{"formula": "Sr2CuCrO3S", "space_group": "P4/nmm", "property": "refractive index and optical absorption", "method": {"name": "r²SCAN by independent particles, moved to HSE06's gap, without excitons, local fields, phonons or spin–orbit coupling", "program": "dft", "known_error": "We have no test on magnets, and in our tests on 54 other crystals with direct gaps over 1.2 eV, it missed the refractive index measured below the gap by 3% on average."}, "notes": ["In a magnet one shift for all transitions is crude, and those within an ion's own shell, which colour many such crystals, are missing.", "The onsets share the error of HSE06's gap. In our tests on 44 magnetic insulators of 3d metals, HSE06 missed the measured gap, mostly an edge of absorption, by 0.7 eV on average, and was usually too wide.", "The remaining notes are on the crystal's structure and ground state.", "r²SCAN can choose the wrong magnetic order, or give one to a crystal that really has none."], "caution": "Some of these results are doubtful; see the notes after them.", "values": {"refractive_index_at_long_wavelengths": 2.23, "electronic_permittivity": 4.96, "refractive_index_at_589_nm": 2.32, "refractive_index_at_589_nm_by_polarisation": {"across c": 2.31, "along c": 2.33}, "birefringence_at_long_wavelengths": 0.014, "birefringence_at_589_nm": 0.015, "abbe_number": 16, "onset_of_direct_absorption_at_1_per_μm_eV": 2.99, "onset_above_band_gap_eV": 0.08, "onset_of_direct_absorption_at_10_per_μm_eV": 3.86, "direct_absorption_at_589_nm_per_μm": 0, "efficiency_of_an_ideal_solar_cell_0.5_μm_thick_by_direct_absorption_percent": 4.4}, "structure": {"origin_choice": 2, "cell": {"a": 3.901, "c": 15.342}, "sites": [["Sr", "2c", 0.25, 0.25, 0.1855], ["Sr", "2c", 0.25, 0.25, 0.4122], ["Cu", "2a", 0.75, 0.25, 0], ["Cr", "2c", 0.25, 0.25, 0.6945], ["O", "2c", 0.25, 0.25, 0.5719], ["O", "4f", 0.75, 0.25, 0.2895], ["S", "2c", 0.25, 0.25, 0.9087]], "relaxed_in": "r²SCAN", "starting_structure": "a calculated one from the Materials Project"}, "ground_state": {"method": "r²SCAN", "program": "dft", "energy_above_hull_meV_per_atom": 25, "magnetic_order": "antiferromagnetic"}, "notes_on_the_results": {"notes": ["Every transition is moved up by 1.09 eV, which makes the least direct gap 2.91 eV, as in HSE06. That is also its band gap.", "The transition across r²SCAN's least direct gap is weak: its Kane energy 2|p|²/m is 0.05 eV, as a mean over polarisations (0.08 across c and 0.00 along c). That is summed over the 2 transitions within about 0.03 eV of the lowest. The first transition at that point whose mean Kane energy is 1 eV or more lies 1.45 eV higher.", "Some polarisation reaches 1 per μm at 2.95 eV, and at 3.19 eV all of them do, a spread of 0.23 eV. By axis, it is first reached at 2.96 eV across c and 3.19 eV along c.", "Up to 10 eV, the mean ε₂, smoothed by 0.1 eV, has peaks of 4.7 at 5.3 eV, 6.9 at 7.0 eV and 6.8 at 8.4 eV.", "Sunlight (AM1.5G) offers 2.4 mA/cm² above the band gap of 2.91 eV, of which a film 500 nm thick on a mirror, with no reflection at its front, absorbs 1.9. With only the radiative loss of a perfect absorber with that gap, a film's efficiency would be 4.4%.", "The order of its spins splits polarisations that the given structure makes alike, so the spread of the onsets is unsure, and the birefringence may owe something to that order.", "The remaining notes are on the crystal's structure and ground state.", "Without a U, the gap in r²SCAN of a compound with moments on an open d shell can be several times too narrow."]}, "run_times": {"this_property": ["HSE06 single point with band energies (32 atoms, 18 k-points, bands at 6 k-points, spin-polarised): 1.9 min on 16 vCPUs (AMD EPYC).", "r²SCAN single point with independent-particle optics (32 atoms, 100 k-points, 50-point k-mesh for the optics, 313 bands, k·p interpolation between the k-points, spin-polarised): 2.4 min on 16 vCPUs (AMD EPYC).", "r²SCAN single point with independent-particle optics (32 atoms, 100 k-points, 1 k-point for the optics, 106 empty bands, spin-polarised): 87 s on 16 vCPUs (AMD EPYC).", "Together these used 91 vCPU-minutes."]}}